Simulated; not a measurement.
{"formula": "Ta2Nb4Si5", "space_group": "Ibam", "property": "electric field gradients and quadrupole couplings", "method": {"name": "r²SCAN", "program": "dft", "known_error": "In our tests on 74 crystals, 83 quadrupole couplings of various elements lay typically 10% from the measured ones, and within 25% four times in five, though small ones can be far off."}, "notes": ["The gradients are for atoms at rest. Vzz is the tensor's principal value of largest size. A coupling is the size of eQVzz/h, for the isotope's tabulated quadrupole moment Q (Stone, IAEA, INDC(NDS)-0833, 2021). A site's number counts its element's sites in the structure's order.", "Spin–orbit coupling is left out, which can move the gradients at and beside Ta. In our tests it moved some heavy elements' by next to nothing, and Bi's in Bi₂Se₃ by over half."], "caution": "Some of these results are doubtful; see the notes after them.", "values": {"sites": {"Ta": {"Vzz_1e21_V_per_m2": -18.2, "asymmetry": 0.91, "isotope": "181Ta", "quadrupole_coupling_size_MHz": 1397, "highest_NQR_line_MHz": 273}, "Nb1": {"Vzz_1e21_V_per_m2": 2.08, "asymmetry": 0.7, "Vzz_axis": "at 70° to its shortest bond (to Si)", "isotope": "93Nb", "quadrupole_coupling_size_MHz": 16.1, "highest_NQR_line_MHz": 2.57}, "Nb2": {"Vzz_1e21_V_per_m2": -6.39, "asymmetry": 0.81, "Vzz_axis": "at 31° to its shortest bond (to Si)", "isotope": "93Nb", "quadrupole_coupling_size_MHz": 49.4, "highest_NQR_line_MHz": 7.79}, "Si1": {"Vzz_1e21_V_per_m2": -4.69, "asymmetry": 0.55}, "Si2": {"Vzz_1e21_V_per_m2": -5.1, "asymmetry": 0.55}, "Si3": {"Vzz_1e21_V_per_m2": -4.27, "asymmetry": 0.77}}}, "structure": {"cell": {"a": 7.901, "b": 16.753, "c": 5.208}, "sites": [["Ta", "8g", 0, 0.3099, 0.25], ["Nb", "8j", 0.1184, 0.1447, 0], ["Nb", "8j", 0.2471, 0.4362, 0], ["Si", "4a", 0, 0, 0.25], ["Si", "8j", 0.0859, 0.5627, 0], ["Si", "8j", 0.2027, 0.7861, 0]], "relaxed_in": "r²SCAN", "starting_structure": "a guess, made by putting other elements into another crystal's structure, and relaxing or resizing it with learned potentials"}, "ground_state": {"method": "r²SCAN", "program": "dft", "energy_above_hull_meV_per_atom": 63, "magnetic_order": "none"}, "notes_on_the_results": {"notes": ["By Löwdin's projections, Nb1's d orbitals hold 4.33 electrons, and dxy + dx²−y² − (dxz + dyz)/2 − dz² is +0.02, with z along the axis of Vzz; Nb2's d orbitals hold 4.55 electrons, and dxy + dx²−y² − (dxz + dyz)/2 − dz² is −0.19, with z along the axis of Vzz. These counts move charge from anions to cations, so they compare only between sites with like neighbours, and to about 0.03 electron. A positive imbalance makes Vzz more positive, but uneven p orbitals, which aren't counted, often outweigh it.", "At Ta, Si1, Si2 and Si3, a coarser mesh of k-points may change the gradient by up to a quarter, or by 0.04 × 10²¹ V/m² where it is small.", "Where the asymmetry is near 1, Vzz's sign and axis say little."]}, "run_times": {"this_property": ["r²SCAN single point with electric field gradients, 2 runs (22 atoms): 19 s (320 k-points) and 28 s (512 k-points) on 16 vCPUs (Intel Xeon).", "r²SCAN single point (22 atoms, 320 k-points): 40 s on 16 vCPUs (Intel Xeon).", "Together these used 23 vCPU-minutes."]}}